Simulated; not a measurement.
{"formula": "Ti4GeSi7", "space_group": "P-1", "property": "phonon spectrum", "method": {"name": "harmonic phonons by finite displacements in r²SCAN", "program": "The DFT code for the forces and phonopy 4.13 for the interpolation, with our own scripts for the force constants and sums", "known_error": "In our tests on crystals that r²SCAN makes metals without moments, the entropy at 298 K was typically 2% from the measured one and at worst 13% too low (13 crystals), the highest optical frequency at Γ, without any longitudinal shift, typically 4% and at worst 14% (14), and the zone's boundary wasn't tested."}, "notes": ["The force constants are from frozen waves at 8 distinct wavevectors, on a superlattice that is at least 14 Å across.", "The electrons are smeared by 0.15 eV, which weakens any anomaly that comes from the Fermi surface.", "The sums over the modes are given whether or not the crystal survives to each temperature, and leave out anharmonicity, thermal expansion and the electrons' part.", "The k-points can move a metal's low modes far: in our tests a denser mesh raised one by half in one metal, and made a large imaginary one real in another.", "An instability that the Fermi surface causes between the calculated wavevectors could be missed, as could a weak one to a uniform strain.", "The Debye temperature is that of a Debye spectrum with the same mean frequency, and can lie far from the usual one, which rests on the sound waves.", "The dispersion's lines are in the reciprocal axes of the conventional cell, and run from Γ up to the wave that doubles the primitive cell. A point with * is interpolated, which is least sure for the lowest branches, and can make a real mode imaginary.", "Wavevectors q are in the reciprocal axes of the conventional cell."], "structure": {"cell": {"a": 7.152, "b": 7.91, "c": 7.931, "alpha": 89.77, "beta": 63.2, "gamma": 63.12}, "sites": [["Ti", "2i", 0.0044, 0.2903, 0.4467], ["Ti", "2i", 0.2472, 0.7085, 0.0511], ["Ti", "2i", 0.2579, 0.29, 0.9482], ["Ti", "2i", 0.4922, 0.7085, 0.553], ["Ge", "2i", 0.0746, 0.3806, 0.7202], ["Si", "2i", 0.062, 0.9993, 0.6249], ["Si", "2i", 0.175, 0.6223, 0.7817], ["Si", "2i", 0.1875, -0.0003, 0.8752], ["Si", "2i", 0.3129, 0.9994, 0.1247], ["Si", "2i", 0.3279, 0.3776, 0.2205], ["Si", "2i", 0.4295, 0.6127, 0.2782], ["Si", "2i", 0.4366, 0.0002, 0.3748]], "relaxed_in": "r²SCAN", "starting_structure": "an ordered model of a disordered alloy, made by putting other elements into a structure from the Materials Project or the Crystallography Open Database and relaxing it with the learned potential PET-OMat"}, "values": {"has_imaginary_modes": false, "highest_frequency_cm-1": 456, "optical_frequencies_at_gamma_cm-1": [118, 153, 157, 167, 170, 177, 181, 199, 203, 207, 210, 211, 215, 217, 217, 217, 231, 232, 236, 237, 238, 238, 241, 246, 251, 252, 257, 265, 267, 267, 271, 281, 283, 292, 296, 298, 299, 299, 307, 307, 311, 312, 314, 318, 320, 322, 325, 325, 340, 343, 344, 345, 345, 346, 347, 350, 351, 352, 373, 375, 386, 386, 386, 387, 388, 431, 431, 435, 454], "frequencies_at_zone_boundary_cm-1": {"q = (0, 0, 1/2)": [102, 102, 128, 130, 147, 153, 163, 165, 171, 172, 185, 188, 195, 198, 202, 203, 205, 205, 218, 226, 227, 229, 243, 244, 246, 248, 250, 253, 254, 256, 266, 269, 272, 273, 275, 277, 288, 288, 291, 292, 301, 301, 309, 312, 313, 314, 315, 316, 322, 323, 330, 332, 336, 336, 343, 344, 347, 349, 362, 362, 367, 367, 373, 375, 382, 383, 403, 403, 435, 435, 447, 447], "q = (1/2, 1/2, 0)": [108, 121, 124, 126, 136, 153, 155, 163, 169, 182, 185, 192, 196, 197, 206, 207, 208, 216, 220, 229, 231, 236, 238, 238, 242, 249, 254, 254, 269, 273, 277, 278, 278, 282, 282, 283, 286, 290, 290, 293, 294, 294, 298, 305, 307, 311, 316, 322, 327, 328, 329, 333, 337, 340, 341, 349, 350, 357, 358, 362, 364, 368, 370, 372, 379, 381, 384, 386, 421, 426, 446, 455], "q = (0, 1/2, 0)": [109, 113, 115, 118, 123, 133, 145, 166, 172, 175, 176, 179, 192, 209, 213, 213, 217, 217, 228, 239, 240, 240, 241, 241, 242, 245, 249, 255, 256, 257, 269, 271, 271, 275, 283, 284, 287, 294, 297, 297, 302, 306, 308, 309, 312, 313, 318, 318, 320, 325, 326, 339, 341, 344, 344, 346, 347, 351, 351, 354, 356, 372, 374, 382, 382, 383, 384, 385, 431, 431, 435, 453], "q = (0, 1/2, 1/2)": [111, 113, 133, 140, 144, 150, 166, 171, 171, 176, 181, 189, 192, 195, 202, 203, 210, 211, 218, 219, 223, 231, 240, 242, 247, 250, 255, 260, 262, 268, 270, 271, 275, 276, 277, 279, 279, 281, 288, 289, 292, 294, 304, 309, 315, 316, 318, 319, 319, 320, 331, 336, 340, 342, 343, 344, 348, 349, 359, 362, 365, 365, 369, 370, 382, 383, 403, 403, 434, 434, 446, 447], "q = (1/2, 0, 0)": [111, 124, 129, 130, 144, 147, 149, 162, 166, 169, 179, 183, 204, 204, 211, 214, 216, 217, 227, 230, 233, 235, 236, 238, 243, 246, 256, 259, 266, 269, 277, 277, 278, 280, 280, 281, 282, 286, 288, 290, 296, 296, 301, 305, 307, 309, 321, 322, 323, 326, 330, 333, 337, 337, 341, 347, 352, 357, 359, 361, 364, 368, 371, 375, 379, 380, 381, 383, 422, 426, 447, 456], "q = (1/2, 0, 1/2)": [111, 114, 124, 128, 143, 147, 154, 169, 169, 176, 189, 190, 195, 200, 206, 208, 211, 215, 219, 228, 230, 235, 238, 238, 243, 252, 256, 258, 262, 274, 277, 278, 278, 279, 281, 283, 288, 289, 289, 291, 292, 294, 299, 301, 309, 312, 317, 320, 325, 327, 330, 335, 336, 341, 345, 346, 353, 353, 361, 362, 365, 367, 370, 371, 378, 379, 384, 386, 423, 425, 451, 451], "q = (1/2, 1/2, 1/2)": [114, 116, 131, 139, 140, 145, 149, 162, 162, 170, 176, 191, 200, 210, 213, 214, 218, 218, 227, 229, 230, 233, 236, 239, 242, 253, 253, 258, 266, 273, 275, 276, 277, 279, 280, 282, 286, 287, 288, 289, 290, 298, 301, 303, 309, 311, 318, 321, 325, 325, 330, 333, 335, 338, 345, 346, 355, 356, 362, 362, 365, 367, 373, 373, 378, 378, 381, 383, 423, 425, 452, 452]}, "dispersion_cm-1": {"(ζ, 0, 0)": {"ζ = 0": [0, 0, 0, 118, 153, 157, 167, 170, 177, 181, 199, 203, 207, 210, 211, 215, 217, 217, 217, 231, 232, 236, 237, 238, 238, 241, 246, 251, 252, 257, 265, 267, 267, 271, 281, 283, 291, 296, 298, 299, 299, 307, 307, 311, 312, 314, 318, 320, 322, 325, 325, 340, 343, 344, 345, 345, 346, 347, 350, 351, 352, 373, 375, 385, 386, 386, 387, 388, 431, 431, 435, 454], "ζ = 1/4*": [68, 73, 121, 121, 142, 155, 157, 163, 175, 181, 190, 194, 198, 205, 205, 208, 211, 218, 220, 222, 228, 231, 233, 241, 250, 251, 255, 257, 263, 266, 274, 276, 277, 280, 282, 284, 287, 291, 294, 296, 297, 298, 301, 303, 308, 309, 316, 319, 324, 325, 329, 336, 341, 344, 347, 349, 350, 353, 354, 355, 359, 367, 372, 377, 380, 383, 384, 391, 424, 428, 442, 455], "ζ = 1/2": [111, 124, 129, 130, 144, 147, 149, 162, 166, 169, 179, 183, 204, 204, 211, 214, 216, 217, 227, 230, 233, 235, 236, 238, 243, 246, 256, 259, 266, 269, 277, 277, 278, 280, 280, 281, 282, 286, 288, 290, 296, 296, 301, 305, 307, 309, 321, 322, 323, 326, 330, 333, 337, 337, 341, 347, 352, 357, 359, 361, 364, 368, 371, 375, 379, 380, 381, 383, 422, 426, 447, 456]}, "(0, ζ, 0)": {"ζ = 0": [0, 0, 0, 118, 153, 157, 167, 170, 177, 181, 199, 203, 207, 210, 211, 215, 217, 217, 217, 231, 232, 236, 237, 238, 238, 241, 246, 251, 252, 257, 265, 267, 267, 271, 281, 283, 291, 296, 298, 299, 299, 307, 307, 311, 312, 314, 318, 320, 322, 325, 325, 340, 343, 344, 345, 345, 346, 347, 350, 351, 352, 373, 375, 385, 386, 386, 387, 388, 431, 431, 435, 454], "ζ = 1/4*": [60, 62, 77, 118, 146, 152, 159, 168, 176, 177, 181, 196, 203, 210, 213, 214, 215, 217, 224, 234, 235, 237, 239, 240, 242, 242, 250, 253, 255, 256, 265, 268, 271, 274, 282, 286, 289, 290, 297, 297, 304, 306, 308, 310, 314, 315, 316, 316, 320, 321, 329, 339, 342, 344, 345, 346, 347, 350, 351, 351, 353, 373, 374, 383, 383, 385, 386, 387, 431, 431, 435, 453], "ζ = 1/2": [109, 113, 115, 118, 123, 133, 145, 166, 172, 175, 176, 179, 192, 209, 213, 213, 217, 217, 228, 239, 240, 240, 241, 241, 242, 245, 249, 255, 256, 257, 269, 271, 271, 275, 283, 284, 287, 294, 297, 297, 302, 306, 308, 309, 312, 313, 318, 318, 320, 325, 326, 339, 341, 344, 344, 346, 347, 351, 351, 354, 356, 372, 374, 382, 382, 383, 384, 385, 431, 431, 435, 453]}, "(0, 0, ζ)": {"ζ = 0": [0, 0, 0, 118, 153, 157, 167, 170, 177, 181, 199, 203, 207, 210, 211, 215, 217, 217, 217, 231, 232, 236, 237, 238, 238, 241, 246, 251, 252, 257, 265, 267, 267, 271, 281, 283, 291, 296, 298, 299, 299, 307, 307, 311, 312, 314, 318, 320, 322, 325, 325, 340, 343, 344, 345, 345, 346, 347, 350, 351, 352, 373, 375, 385, 386, 386, 387, 388, 431, 431, 435, 454], "ζ = 1/4*": [57, 68, 92, 117, 151, 160, 165, 168, 175, 183, 189, 195, 201, 206, 209, 210, 212, 213, 217, 219, 225, 235, 236, 237, 244, 247, 248, 253, 257, 260, 261, 264, 273, 277, 281, 291, 291, 293, 295, 298, 299, 301, 304, 304, 311, 314, 315, 316, 322, 323, 329, 334, 335, 336, 340, 345, 352, 357, 359, 363, 364, 366, 367, 376, 377, 385, 399, 400, 433, 433, 439, 452], "ζ = 1/2": [102, 102, 128, 130, 147, 153, 163, 165, 171, 172, 185, 188, 195, 198, 202, 203, 205, 205, 218, 226, 227, 229, 243, 244, 246, 248, 250, 253, 254, 256, 266, 269, 272, 273, 275, 277, 288, 288, 291, 292, 301, 301, 309, 312, 313, 314, 315, 316, 322, 323, 330, 332, 336, 336, 343, 344, 347, 349, 362, 362, 367, 367, 373, 375, 382, 383, 403, 403, 435, 435, 447, 447]}}, "density_of_states": {"bin_width_cm-1": 25, "percent_of_modes": [0, 0, 0, 1, 3, 3, 5, 6, 8, 9, 9, 13, 10, 10, 10, 6, 1, 4, 1]}, "mean_frequency_cm-1": 279, "mean_frequency_by_element_cm-1": {"Ti": 266, "Ge": 190, "Si": 300}, "debye_temperature_of_the_mean_frequency_K": 535, "widest_gap_cm-1": 17, "branch_groups": [{"branches": 68, "range_cm-1": [0, 404], "kinetic_energy_percent": {"Si": 56, "Ti": 35}}, {"branches": 4, "range_cm-1": [421, 456], "kinetic_energy_percent": {"Si": 90}}], "zero_point_energy_meV_per_atom": 51.9, "vibrational_free_energy_meV_per_atom": {"50 K": 52, "100 K": 51, "200 K": 42, "298 K": 25, "600 K": -68, "1000 K": -248}, "vibrational_entropy_J_per_K_mol_atoms": {"50 K": 0.5, "100 K": 3.7, "200 K": 12.9, "298 K": 20.8, "600 K": 36.8, "1000 K": 49.2}, "isochoric_heat_capacity_J_per_K_mol_atoms": {"50 K": 1.7, "100 K": 8.5, "200 K": 17.9, "298 K": 21.3, "600 K": 24.0, "1000 K": 24.6}, "isochoric_specific_heat_at_298_K_J_per_g_K": 0.555, "mean_on_site_force_constant_N_per_m": {"Ti": 212, "Ge": 180, "Si": 160}, "rms_displacement_along_one_axis_at_298_K_Å": {"Ti": 0.058, "Ge": 0.067, "Si": 0.069}, "rms_displacement_along_one_axis_at_0_K_Å": {"Ti": 0.038, "Ge": 0.038, "Si": 0.047}, "rms_displacement_by_axis_at_298_K_Å": {"Ti": {"a": 0.058, "b": 0.059, "c": 0.057}, "Ge": {"a": 0.058, "b": 0.074, "c": 0.062}, "Si": {"a": 0.063, "b": 0.073, "c": 0.066}}}, "ground_state": {"method": "r²SCAN", "program": "dft", "energy_above_hull_meV_per_atom": 21, "magnetic_order": "none"}, "notes_on_the_results": {"notes": ["The zone's boundary is listed only where a wave doubles the cell. The softest mode there has 40% of its kinetic energy on Ge, 37% on Si and 23% on Ti. Ge moves furthest."]}, "run_times": {"this_property": ["r²SCAN single point, 334 runs: from 39 s (24 atoms, 192 k-points) to 2.2 min (48 atoms, 96 k-points) on 16 vCPUs (AMD EPYC), summing to 8.2 h.", "phonopy, phonon spectrum and thermal properties from given force constants (24 atoms): 3 s on 4 vCPUs (AMD EPYC).", "phonopy, phonon density of states from given force constants (24 atoms): 2 s on 4 vCPUs (AMD EPYC).", "phonopy, phonon dispersion from given force constants (24 atoms): 2 s on 4 vCPUs (AMD EPYC).", "Together these used 132 vCPU-hours."]}}